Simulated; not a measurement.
{"formula": "Rb3Na2NpF9", "space_group": "P-3m1", "property": "magnetic ordering temperature, exchange couplings and magnons", "method": {"name": "r²SCAN+U (U = 1 eV on Np) fit to collinear orders' energies, with a classical Monte Carlo", "program": "The DFT code and UppASD 6.0.2", "known_error": "Our tests had too few crystals with such spins to give its error."}, "notes": ["These values belong to the calculated collinear order, which may well not be the real one, and another order would have others.", "The couplings are from the energies of collinear orders, with the relaxed crystal held. 6 runs were made, in cells of up to 30 atoms. The k-meshes have 18 to 36 points.", "The remaining notes are on the crystal's structure and ground state.", "The ground state's moments on neptunium are the spins alone, without the orbital moments that spin–orbit coupling brings. The real moments on neptunium, and their order, may be quite different, or they may vanish.", "With spin–orbit coupling a gap in r²SCAN+U is usually too narrow, so it needn't be nearer the real one than the gap without.", "r²SCAN+U can choose the wrong magnetic order, or give one to a crystal that really has none."], "caution": "Some of these results are doubtful; see the notes after them.", "values": {"curie_temperature_K": null}, "structure": {"cell": {"a": 6.21, "c": 8.053}, "sites": [["Rb", "1a", 0, 0, 0], ["Rb", "2d", "1/3", "2/3", 0.2505], ["Na", "2d", "1/3", "2/3", 0.8411], ["Np", "1b", 0, 0, 0.5], ["F", "3e", 0.5, 0, 0], ["F", "6i", 0.1615, 0.8385, 0.6609]], "relaxed_in": "r²SCAN+U (U = 1 eV on Np)", "starting_structure": "a calculated one from the Alexandria database"}, "ground_state": {"method": "r²SCAN+U", "program": "dft", "energy_above_hull_meV_per_atom": 52, "magnetic_order": "ferromagnetic", "kind_of_order_is_decided_in_this_method": false}, "notes_on_the_results": {"notes": ["Because of the f moments of Np, none of the figures below is given as a value.", "They are fitted to E = −Σ J e·e over pairs of unit vectors, so a positive J favours parallel spins. There are 2 couplings, out to 8.1 Å, which take in those of longer bonds. The fit misses the energies by 0.00 meV per spin, where those energies span 0.00 meV per spin. The spins are Np 3.0 μB, by the orders' net moments. Spin–orbit coupling is left out, and the functional describes the f moments of Np badly, so what follows may be far from the truth.", "No coupling reaches 0.01 meV, so its spins are as good as free, and there are no values.", "The remaining notes are on the crystal's structure and ground state.", "The magnetic order is undecided, since the lowest states are too close to rank with confidence."]}, "run_times": {"this_property": ["r²SCAN+U single point, 6 runs (30 atoms, spin-polarised): from 18 s (18 k-points) to 46 s (36 k-points) on 16 vCPUs (Intel Xeon), summing to 2.9 min."]}}